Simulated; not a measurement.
{"formula": "MgIn2", "space_group": "P2/m", "property": "optical response and colour of a metal", "method": {"name": "r²SCAN", "program": "dft", "known_error": "In our tests on 21 metals, its reflectance near 633 nm missed the measured one by 4 percentage points in the median, but by 19 to 28 in copper, TiN and AuAl₂, and in an earlier test by 38 in VN."}, "notes": ["The spectrum is that of independent particles, without local fields or spin–orbit coupling. The free electrons' damping isn't calculated, but taken as 0.1 eV. The transitions between bands are smeared by 0.1 eV, and their lifetimes, which would smooth peaks and dips, are left out.", "A reflectance is a flat surface's at normal incidence, and the colour is that of its mirror reflection in daylight. They and ε are means over polarisations. The film is free-standing and has that mean ε, and the sunlight is AM1.5G. The sphere is far smaller than the wavelength, and a value for a range is a mean over photon energy.", "The lowest plasmon is taken as the first energy at which ε₁ rises through zero with an ε₂ under 2, or under 5 if that zero is sharp. The strongest peak of energy loss can lie far higher. Over 8 eV ε₁ often grazes zero, so the plasmon can be many eV wide, and another zero could have counted. Its energy hasn't been tested against measurement."], "structure": {"cell": {"a": 4.604, "b": 4.445, "c": 7.332, "beta": 108.02}, "sites": [["Mg", "2m", 0.3346, 0, 0.6709], ["In", "1a", 0, 0, 0], ["In", "1e", 0.5, 0.5, 0], ["In", "2n", 0.1741, 0.5, 0.3449]], "relaxed_in": "r²SCAN", "starting_structure": "a calculated one from the Alexandria database"}, "values": {"unscreened_plasma_energy_of_free_electrons_eV": 8.45, "least_unscreened_plasma_energy_over_polarisations_eV": 8.22, "polarisation_of_plasmon_and_onset": "none, as they are those of the mean ε", "lowest_plasmon_eV": 11.35, "interband_onset_eV": null, "reflectance_percent": {"450 nm": 88, "550 nm": 88, "633 nm": 88, "650 nm": 88}, "permittivity_at_633_nm": {"ε1": -39, "ε2": 17}, "interband_ε2": {"0.5 eV": 161, "0.75 eV": 102, "1 eV": 67, "1.25 eV": 49, "1.5 eV": 36, "2 eV": 16, "3 eV": 4.9, "5 eV": 1.0}, "plasmonic_quality_−ε1/ε2_at_633_nm": 2.2, "colour_CIELAB": {"L*": 95, "a*": 0, "b*": 0, "C*": 0}, "sunlight_absorbed_by_an_opaque_piece_percent": 12, "daylight_through_a_10_nm_film_percent": 14, "width_of_hyperbolic_range_eV": 0.0, "absorption_of_a_small_sphere_in_water_um2_per_um3": {"400 to 700 nm": 4.2, "700 to 1350 nm": 1.1}, "mean_interband_ε2_from_800_to_2500_nm": 76}, "ground_state": {"method": "r²SCAN", "program": "dft", "energy_above_hull_meV_per_atom": 17, "magnetic_order": "none"}, "notes_on_the_results": {"notes": ["The free electrons' plasma energy is 8.45 eV (8.6 at 5° from a, 8.5 nearly perpendicular to the ab plane and 8.2 along b). With the transitions between bands, the lowest plasmon lies at 11.35 eV, where the mean ε₁ rises through zero and ε₂, with the free electrons' part, is 0.08.", "The mean ε₂ of the transitions between bands is already over 1 at 0.3 eV, the lowest energy that is looked at, so no onset is given. A clear window, in which it stays under 1 just above the plasmon, is looked for only where the plasmon lies under 5 eV.", "At 633 nm, depending on the polarisation, the reflectance runs from 85 to 90%, a contrast of 6 points by the unrounded values.", "The absorption of a small sphere of it in water has no strong, clear peak between 0.5 and 5 eV, but rises to 85 μm² per μm³ by 5 eV. The sphere's plasmon needs ε₁ near −3.5 and a small ε₂.", "The remaining notes are on the crystal's structure and ground state.", "The crystal's structure is within 0.1 Å of space group Cmmm."]}, "run_times": {"this_property": ["r²SCAN single point with independent-particle optics (6 atoms, 400 k-points, 200-point k-mesh for the optics, 79 bands, k·p interpolation between the k-points): 74 s on 4 vCPUs (AMD EPYC)."]}}